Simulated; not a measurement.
{"formula": "TiRuPtZn", "space_group": "F-43m", "property": "relaxed structure and formation energy", "method": {"name": "r²SCAN", "program": "dft", "known_error": "On alloys and other crystals with few anions or none in our tests, it missed measured formation enthalpies by 0.05 eV per atom and volumes by 1.5% on average. Its competing phases and elements may have used any of our builds. Put on one zero, their energies agreed within 0.13 meV per atom in nine of ten, but about one magnetic run in fifty ended in another state."}, "notes": ["A learned potential took the relaxation's first steps, and DFT finished it. No distortion of lower symmetry was looked for, except any that an order of spins or orbitals brings, so the crystal may be unstable against one.", "The values with spin–orbit coupling rest on a further run, with no atom moved. All the others leave it out.", "The hull is built from a list of measured and predicted phases of these elements, in the same method. Most of those were relaxed by a learned potential and then loosely by DFT, which in a few left the potential's cell as it was.", "In our tests the cohesive energies of 22 transition metals missed by 0.4 eV per atom on average, and a compound carries its elements' errors in proportion.", "The states at the Fermi level are averaged over about 0.1 eV.", "Our list of phases has no other structure of this formula, so none was compared."], "structure": {"cell": {"a": 6.096}, "sites": [["Ti", "4a", 0, 0, 0], ["Ru", "4c", 0.25, 0.25, 0.25], ["Pt", "4d", 0.75, 0.75, 0.75], ["Zn", "4b", 0.5, 0.5, 0.5]], "relaxed_in": "r²SCAN", "before_relaxation": {"source": "a calculated one from the Alexandria database", "space_group": "F-43m", "cell": {"a": 6.147}, "sites": [["Ti", "4a", 0, 0, 0], ["Ru", "4c", 0.25, 0.25, 0.25], ["Pt", "4d", 0.75, 0.75, 0.75], ["Zn", "4b", 0.5, 0.5, 0.5]]}}, "values": {"formation_energy_eV_per_atom": -0.747, "energy_above_hull_meV_per_atom": 0, "cohesive_energy_eV_per_atom": 5.28, "band_gap_eV": 0.0, "states_at_fermi_level_per_eV_per_atom": 0.09, "unenhanced_sommerfeld_coefficient_mJ_per_K2_per_mol_of_atoms": 0.21, "density_g_per_cm3": 12.0, "volume_Å3_per_atom": 14.16, "magnetic_order": "none", "formation_energy_with_spin_orbit_eV_per_atom": -0.738, "band_gap_with_spin_orbit_eV": 0.0, "states_at_fermi_level_with_spin_orbit_per_eV_per_atom": 0.09, "dimensions_of_bonding": 3, "is_polar": false, "nearest_neighbours_Å": {"Ru–Zn": 2.64, "Ti–Pt": 2.64}, "neighbours": {"Ti": "4 Pt at 2.64 Å, 4 Ru at 2.64 Å and 6 Zn at 3.05 Å", "Ru": "4 Zn at 2.64 Å, 4 Ti at 2.64 Å and 6 Pt at 3.05 Å", "Pt": "4 Ti at 2.64 Å, 4 Zn at 2.64 Å and 6 Ru at 3.05 Å", "Zn": "4 Ru at 2.64 Å, 4 Pt at 2.64 Å and 6 Ti at 3.05 Å"}, "lowest_mixture_of_other_formulas": [{"formula": "PtZn", "space_group": "P4/mmm", "share_of_atoms": 0.5, "formation_energy_eV_per_atom": -0.632, "structure_is_from": "the Materials Project"}, {"formula": "TiRu", "space_group": "Pm-3m", "share_of_atoms": 0.5, "formation_energy_eV_per_atom": -0.839, "structure_is_from": "the Materials Project"}], "energy_above_that_mixture_meV_per_atom": -11}, "notes_on_the_results": {"notes": ["The formation energy is relative to ω-Ti (lower in r²SCAN than its usual form), hcp Ru, fcc Pt and hcp Zn.", "No lower state came from starting with parallel spins.", "It has no gap, as the valence and conduction bands overlap, by at least 0.58 eV.", "With spin–orbit coupling it has no gap, as the valence and conduction bands overlap by at least 0.48 eV. Without it there is none, as they overlap by at least 0.58 eV. The two overlaps come from different k-points, so a change in them needn't all be the coupling's."]}, "run_times": {"relaxation_and_ground_state": ["The learned potential PET-MAD, first guess at the structure, which DFT may not use (4 atoms): 13 s on 4 vCPUs (AMD EPYC).", "r²SCAN single point, 4 runs (4 atoms): from 4 s (8×8×8 k-mesh, light settings) to 7 s (8×8×8 k-mesh, spin-polarised, light settings) on 4 vCPUs (AMD EPYC), summing to 23 s.", "r²SCAN relaxation, 2 runs (4 atoms): 9 s (9×9×9 k-mesh, 5 steps) and 12 s (16×16×16 k-mesh, 2 steps) on 4 vCPUs (AMD EPYC).", "r²SCAN single point with band energies, 4 runs (4 atoms, 9×9×9 k-mesh): from 6 s (bands at 8 k-points) to 14 s (bands at 414 k-points) on 4 vCPUs (AMD EPYC), summing to 37 s.", "r²SCAN single point with density of states (4 atoms, 13×13×13 k-mesh): 12 s on 4 vCPUs (AMD EPYC).", "r²SCAN+SOC single point with density of states (4 atoms, 13×13×13 k-mesh): 11 s on 16 vCPUs (AMD EPYC).", "r²SCAN+SOC single point with band energies (4 atoms, 13×13×13 k-mesh, bands at 10 k-points): 20 s on 4 vCPUs (AMD EPYC).", "Together these used 11 vCPU-minutes."]}}